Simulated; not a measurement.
{"material": "amorphous SiO₂/largely crystalline HfO₂ with an oxide layer of 75% Mo and 25% Ti", "family": "dipole layers between amorphous silica and largely crystalline hafnia", "design": {"dopant": "Mo", "codopant": "Ti", "share": 25}, "added_cations_1e14_per_cm2": {"Mo": 5.44, "Ti": 1.81}, "method": "Learned potentials made this structure. NEP89 quenched the two films, and PET-MAD relaxed them, and then, with every mass set to 25 u, melted the middle of the stack at 5000 K, held it at 3200 K for 4.5 ps, cooled it to 1400 K in 9 ps and then to 100 K, and relaxed it. r²SCAN at 500 eV (PAW, Γ point, dipole correction) then relaxed it for up to 12 steps, towards 0.12 eV/Å. Atoms tagged 0 stayed where the potentials put them, and those tagged 2 moved as one body. The undoped stacks' and crystalline oxides' values were calculated beforehand in the DFT code, with the same PAW files. A threshold shift is the vacuum step of a blank, which is the same stack with a layer of HfO₂, less this stack's.", "check_against_measurements": "This method missed its check: for six elements, differences between mean shifts were 0.32 V off, where 0.25 was allowed and predicting no change gives 0.44. That supports a large change's direction, and not its size. The other quantities are unchecked. No measured shift was compared for Mo. Measured with Ti alone, in other stacks: about +0.25 V for 1 nm of its oxide (Maeng et al., Applied Physics Letters 96, 082905, 2010).", "limits": "There is no silicon channel, gate metal or fixed charge, and the layer was put at the interface by hand. The potentials have no explicit long-range electrostatics. PET-MAD's energies favour large dipoles more than r²SCAN's do, so it probably exaggerates differences between layers. The slab's free faces can set its gap. The melt's height is fixed by an assumed volume for each oxide, which the added thickness mostly repeats.", "note": "This is one small glass. Its step scatters from glass to glass by 0.6 to 1.2 V, depending on the layer, so only the mean of many is a prediction. A state's shares are as the DFT code divides it among the atoms, and another division would give other shares.", "zero_of_the_shifts": "The blank only adds HfO₂ to HfO₂, which should shift nothing, yet its vacuum step lies 0.26 ± 0.05 V from that of the stack with no layer, for an unknown cause. So the zero of these shifts is unsure by about that much, and those from the blank were mostly more negative than the measured ones.", "threshold_shift_of_all_cells_V": {"mean": -0.298, "standard_error": 0.073, "cells": 119, "mean_from_the_stack_with_no_layer": -0.015}, "r2SCAN": {"vacuum_step_hafnia_less_silica_eV": -1.943, "slab_gap_eV": 2.554, "highest_filled_state_shares": {"Si": 0.04, "O": 0.95, "Hf": 0.01, "Ti": 0.0, "Mo": 0.0}, "lowest_empty_state_shares": {"Si": 0.0, "O": 0.38, "Hf": 0.02, "Ti": 0.01, "Mo": 0.58}, "threshold_shift_V": 0.031, "largest_force_left_eV_per_angstrom": 0.118, "dopants": {"Mo": {"effective_coordination_number": 4.25, "oxygen_bond_angstrom": 1.809, "share_of_its_oxygens_on_Si": 0.12, "share_of_its_oxygens_on_Hf": 0.62}, "Ti": {"effective_coordination_number": 4.14, "oxygen_bond_angstrom": 1.861, "share_of_its_oxygens_on_Si": 0.38, "share_of_its_oxygens_on_Hf": 0.62}}, "Si_O_Si_bridges": 43, "oxygens_on_one_Si": 10, "O_O_bonds": 0}, "structure_from_the_learned_potentials": {"cell_angstrom": [10.5, 10.5, 30.0], "elements": "Si Si O O O O Si Si O Si Si Si O O Si O O O O O Si Si Si O Si Si O O Si Si O Si O O O O O Si Si O O O O O O O O O O O Si O Si O O O Si O O O Si O O O O O O O O Si Si O O O O O O O O Hf Hf O Hf Hf O O Hf O O Hf Hf O O O Hf O O O O O O O Hf O O Hf Hf Hf Hf O O Hf Hf O O O Hf Hf O O O O O O Hf O O Hf Hf O O O O Hf O O Hf O O O Hf O Hf O O O O O Ti O Ti O Mo Mo O O O O O O O O O Mo O O Mo Mo O O Mo O O O", "tags": "010100010111011111010101011000001110111100011011101101011010000110011010122222112222222112211212121211111112222112212221112122121212211111221111111111111111111111111111111111", "positions_angstrom": [[0.085, 1.847, 6.117], [1.02, 8.109, 9.19], [5.733, 1.923, 8.779], [10.159, 3.342, 12.52], [9.48, 2.924, 5.486], [9.494, 8.159, 6.057], [8.336, 3.964, 6.112], [10.206, 6.39, 11.378], [6.788, 7.422, 5.827], [3.708, 3.649, 11.252], [6.845, 0.782, 9.113], [2.313, 9.967, 11.278], [6.843, 3.628, 5.538], [5.004, 8.718, 11.994], [5.037, 9.375, 10.546], [2.189, 3.547, 11.728], [7.118, 9.854, 8.258], [9.608, 7.753, 12.049], [8.656, 5.58, 6.008], [7.087, 8.828, 13.546], [0.212, 9.227, 6.408], [9.099, 3.726, 11.363], [4.4, 2.756, 8.384], [5.968, 4.047, 13.626], [8.275, 7.118, 6.489], [7.867, 8.62, 9.045], [0.208, 6.839, 9.864], [4.267, 8.167, 5.045], [3.259, 9.254, 5.796], [3.869, 7.798, 8.164], [1.657, 8.867, 5.684], [5.261, 3.991, 5.799], [0.457, 1.403, 16.732], [9.222, 9.226, 9.78], [0.82, 5.67, 12.346], [4.216, 2.88, 5.174], [4.736, 2.49, 11.771], [2.182, 0.343, 13.407], [5.541, 8.361, 13.469], [3.711, 3.487, 9.639], [1.594, 2.156, 5.568], [10.28, 0.24, 5.921], [2.362, 7.375, 8.592], [4.874, 8.194, 9.401], [1.716, 0.868, 11.906], [8.092, 7.309, 8.109], [8.28, 1.52, 9.087], [4.281, 5.048, 11.904], [7.698, 2.958, 11.622], [3.715, 9.208, 7.366], [4.94, 5.287, 13.381], [6.196, 0.053, 10.439], [5.203, 6.975, 5.724], [5.545, 6.743, 13.557], [8.313, 3.641, 7.693], [1.066, 0.524, 14.564], [8.686, 8.84, 11.299], [0.012, 2.103, 7.718], [7.318, 8.182, 10.571], [4.516, 6.73, 7.164], [3.172, 1.799, 5.845], [5.078, 5.465, 5.099], [3.427, 1.845, 7.456], [8.955, 5.348, 11.289], [9.827, 3.397, 9.936], [3.462, 0.288, 5.288], [4.916, 3.97, 7.411], [3.643, 10.226, 10.418], [3.822, 5.185, 14.59], [9.313, 2.744, 8.586], [1.085, 4.078, 12.788], [0.502, 9.185, 8.026], [5.255, 9.658, 17.398], [4.267, 4.338, 23.142], [1.79, 2.582, 24.9], [4.6, 6.087, 24.953], [9.849, 2.58, 24.954], [1.791, 6.085, 24.9], [0.338, 2.645, 21.018], [1.514, 4.303, 20.836], [3.157, 9.584, 23.426], [7.039, 9.586, 24.898], [5.744, 7.833, 24.528], [0.493, 4.33, 24.529], [4.267, 0.835, 23.143], [1.739, 7.835, 22.941], [0.492, 7.831, 24.528], [8.084, 2.476, 21.341], [7.973, 0.848, 19.398], [0.495, 0.83, 24.529], [8.408, 9.583, 23.426], [8.635, 1.535, 14.256], [2.89, 6.136, 21.278], [9.519, 0.832, 23.142], [2.057, 2.119, 15.623], [6.99, 7.831, 22.941], [2.539, 9.36, 12.818], [1.79, 9.582, 24.9], [2.278, 3.796, 16.817], [7.041, 6.086, 24.901], [3.544, 1.285, 16.61], [2.751, 0.824, 19.313], [3.905, 6.228, 19.487], [5.532, 9.574, 21.136], [10.457, 4.401, 19.26], [9.316, 9.698, 19.612], [4.024, 2.465, 19.527], [3.156, 6.087, 23.427], [5.742, 0.833, 24.529], [4.599, 9.583, 24.953], [7.037, 2.582, 24.898], [1.416, 0.862, 20.823], [6.667, 7.895, 20.78], [9.85, 6.081, 24.951], [1.739, 4.334, 22.943], [5.151, 7.826, 19.405], [8.406, 2.58, 23.428], [8.407, 6.082, 23.426], [4.597, 2.587, 24.955], [2.644, 7.887, 19.327], [5.484, 3.602, 18.488], [8.398, 2.875, 17.694], [9.517, 4.329, 23.143], [4.733, 9.136, 14.637], [3.157, 2.586, 23.426], [6.989, 0.833, 22.942], [5.229, 0.82, 19.41], [5.742, 4.335, 24.53], [4.969, 0.453, 15.448], [6.987, 4.335, 22.944], [0.393, 6.008, 21.066], [1.74, 0.836, 22.942], [9.518, 7.832, 23.139], [1.344, 7.843, 20.863], [2.984, 4.309, 19.42], [10.147, 7.748, 19.561], [6.658, 0.842, 20.871], [7.525, 8.636, 19.005], [4.268, 7.835, 23.14], [9.849, 9.581, 24.953], [9.231, 2.536, 19.605], [8.0, 4.374, 19.796], [4.072, 9.608, 19.642], [2.865, 9.599, 21.286], [1.56, 3.67, 14.284], [10.458, 0.878, 19.33], [6.844, 4.824, 16.31], [1.326, 9.051, 10.454], [6.633, 4.238, 21.009], [9.135, 9.723, 17.417], [6.27, 2.52, 12.698], [8.215, 6.448, 21.128], [0.002, 10.222, 16.251], [6.95, 9.077, 17.211], [1.433, 6.344, 15.865], [6.863, 7.597, 16.463], [5.646, 5.752, 20.697], [8.789, 6.251, 18.104], [6.045, 2.165, 16.083], [8.086, 9.544, 21.292], [5.55, 2.754, 20.979], [6.246, 0.924, 13.662], [2.885, 2.539, 21.281], [9.373, 5.903, 19.635], [8.701, 10.232, 12.165], [1.254, 9.214, 16.714], [2.771, 5.359, 16.091], [6.747, 3.38, 17.162], [9.473, 9.519, 14.806], [3.753, 6.07, 17.406], [8.12, 10.444, 13.938], [0.331, 9.618, 21.061], [7.137, 10.267, 15.793], [3.387, 1.198, 14.114]]}, "structure_after_r2SCAN": {"cell_angstrom": [10.5, 10.5, 30.0], "elements": "Si Si O O O O Si Si O Si Si Si O O Si O O O O O Si Si Si O Si Si O O Si Si O Si O O O O O Si Si O O O O O O O O O O O Si O Si O O O Si O O O Si O O O O O O O O Si Si O O O O O O O O Hf Hf O Hf Hf O O Hf O O Hf Hf O O O Hf O O O O O O O Hf O O Hf Hf Hf Hf O O Hf Hf O O O Hf Hf O O O O O O Hf O O Hf Hf O O O O Hf O O Hf O O O Hf O Hf O O O O O Ti O Ti O Mo Mo O O O O O O O O O Mo O O Mo Mo O O Mo O O O", "tags": "010100010111011111010101011000001110111100011011101101011010000110011010122222112222222112211212121211111112222112212221112122121212211111221111111111111111111111111111111111", "positions_angstrom": [[0.085, 1.847, 6.117], [1.043, 8.142, 9.18], [5.733, 1.923, 8.779], [10.224, 3.454, 12.458], [9.48, 2.924, 5.486], [9.494, 8.159, 6.057], [8.336, 3.964, 6.112], [10.228, 6.494, 11.363], [6.788, 7.422, 5.827], [3.811, 3.747, 11.282], [6.851, 0.793, 9.108], [2.264, 10.08, 11.262], [6.843, 3.628, 5.538], [4.931, 8.821, 11.99], [4.975, 9.456, 10.531], [2.294, 3.632, 11.786], [7.11, 9.865, 8.246], [9.638, 7.858, 12.044], [8.656, 5.58, 6.008], [6.963, 9.017, 13.596], [0.212, 9.227, 6.408], [9.15, 3.834, 11.308], [4.4, 2.756, 8.384], [6.152, 4.325, 13.557], [8.275, 7.118, 6.489], [7.862, 8.632, 9.03], [0.198, 6.906, 9.844], [4.267, 8.167, 5.045], [3.259, 9.254, 5.796], [3.869, 7.798, 8.164], [1.657, 8.867, 5.684], [5.261, 3.991, 5.799], [0.301, 1.714, 16.673], [9.212, 9.284, 9.74], [0.877, 5.794, 12.293], [4.216, 2.88, 5.174], [4.888, 2.674, 11.861], [2.044, 0.532, 13.359], [5.407, 8.541, 13.494], [3.77, 3.499, 9.675], [1.594, 2.156, 5.568], [10.28, 0.24, 5.921], [2.362, 7.375, 8.592], [4.826, 8.241, 9.424], [1.609, 0.985, 11.828], [8.092, 7.309, 8.109], [8.287, 1.532, 9.116], [4.319, 5.192, 11.908], [7.723, 3.111, 11.516], [3.715, 9.208, 7.366], [4.985, 5.442, 13.38], [6.185, 0.063, 10.426], [5.203, 6.975, 5.724], [5.456, 6.938, 13.627], [8.313, 3.641, 7.693], [0.936, 0.759, 14.52], [8.693, 8.893, 11.25], [0.012, 2.103, 7.718], [7.34, 8.187, 10.566], [4.516, 6.73, 7.164], [3.172, 1.799, 5.845], [5.078, 5.465, 5.099], [3.427, 1.845, 7.456], [8.991, 5.45, 11.277], [9.86, 3.472, 9.888], [3.462, 0.288, 5.288], [4.916, 3.97, 7.411], [3.609, 10.349, 10.424], [3.903, 5.218, 14.619], [9.313, 2.744, 8.586], [1.131, 4.221, 12.742], [0.502, 9.185, 8.026], [5.093, 10.069, 17.348], [3.897, 4.908, 23.089], [1.42, 3.152, 24.847], [4.229, 6.658, 24.901], [9.479, 3.15, 24.902], [1.42, 6.655, 24.848], [-0.011, 3.192, 20.997], [1.183, 4.833, 20.782], [2.786, 10.154, 23.374], [6.669, 10.156, 24.846], [5.374, 8.404, 24.476], [0.123, 4.9, 24.477], [3.897, 1.406, 23.09], [1.369, 8.405, 22.888], [0.122, 8.401, 24.475], [7.728, 3.066, 21.279], [7.629, 1.375, 19.36], [0.125, 1.401, 24.477], [8.037, 10.153, 23.374], [8.232, 1.874, 13.818], [2.538, 6.709, 21.223], [9.149, 1.402, 23.089], [1.948, 2.358, 15.582], [6.619, 8.401, 22.888], [2.45, 9.538, 12.834], [1.42, 10.153, 24.847], [2.266, 4.022, 16.825], [6.671, 6.656, 24.848], [3.428, 1.546, 16.563], [2.395, 1.375, 19.224], [3.556, 6.793, 19.408], [5.197, 10.139, 21.082], [10.144, 4.915, 19.22], [8.993, 10.247, 19.604], [3.67, 3.013, 19.357], [2.786, 6.657, 23.374], [5.372, 1.404, 24.476], [4.228, 10.154, 24.901], [6.667, 3.153, 24.846], [1.088, 1.428, 20.763], [6.32, 8.45, 20.741], [9.48, 6.651, 24.899], [1.369, 4.904, 22.891], [4.799, 8.385, 19.387], [8.036, 3.151, 23.375], [8.037, 6.652, 23.374], [4.226, 3.157, 24.902], [2.287, 8.427, 19.256], [5.115, 3.941, 18.168], [8.093, 3.317, 17.621], [9.147, 4.9, 23.09], [4.602, 9.337, 14.644], [2.786, 3.156, 23.374], [6.619, 1.403, 22.89], [4.874, 1.36, 19.36], [5.372, 4.905, 24.478], [4.827, 0.701, 15.366], [6.617, 4.905, 22.891], [0.044, 6.534, 21.012], [1.369, 1.406, 22.889], [9.148, 8.403, 23.087], [1.008, 8.388, 20.814], [2.662, 4.875, 19.379], [9.794, 8.288, 19.591], [6.3, 1.419, 20.809], [7.249, 9.096, 18.995], [3.898, 8.406, 23.087], [9.479, 10.151, 24.901], [8.898, 3.086, 19.547], [7.658, 4.94, 19.663], [3.741, 10.164, 19.59], [2.524, 10.16, 21.225], [1.543, 3.906, 14.279], [10.121, 1.44, 19.286], [6.614, 5.213, 16.142], [1.351, 9.088, 10.444], [6.336, 4.822, 20.94], [8.939, 10.14, 17.43], [6.451, 2.721, 12.778], [7.84, 6.947, 21.091], [-0.188, 10.543, 16.222], [6.784, 9.495, 17.166], [1.408, 6.484, 15.597], [6.713, 8.0, 16.444], [5.29, 6.279, 20.59], [8.632, 6.762, 18.014], [5.875, 2.533, 15.797], [7.734, 10.102, 21.259], [5.226, 3.377, 20.791], [6.044, 0.964, 13.553], [2.551, 3.084, 21.202], [9.058, 6.432, 19.596], [8.602, 10.285, 12.107], [1.032, 9.489, 16.672], [2.743, 5.563, 16.016], [6.469, 3.752, 16.952], [9.274, 9.916, 14.795], [3.552, 6.47, 17.338], [7.884, 10.661, 13.789], [0.004, 10.183, 21.026], [7.015, 10.646, 15.736], [3.244, 1.408, 14.056]]}, "run_times": ["melt and quench of 2 cells with the learned potential PET-MAD, 64 runs (174 atoms): 2,381 to 6,620 s each on 4 vCPUs (AMD EPYC, Intel Xeon).", "r²SCAN relaxation, 127 runs (174 atoms): 99 to 1,526 s each on 16 vCPUs (AMD EPYC, Intel Xeon).", "HSE06 single point, 4 runs (174 atoms): 614 to 946 s each on 16 vCPUs (AMD EPYC, Intel Xeon)."]}